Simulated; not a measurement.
{"formula": "CuAu2Sn4", "space_group": "C2/m", "property": "orbital make-up of the electronic states", "method": {"name": "r²SCAN, with Löwdin's projections of the states", "program": "our DFT code", "known_error": "In our tests on 61 crystals, our DFT code and VASP agreed within 0.05 eV on a centre and 1 point on a share nine times in ten, but another choice of orbitals often changes a share by 10 to 60% of itself, and typically moves a centre by 0.1 eV, or by 0.3 for an early metal's d and 0.7 for a metal's p."}, "notes": ["Our DFT code projects the states on free atoms' orbitals, made orthogonal by Löwdin's method, and our own script averages over energy, so counts and shares are approximate.", "A shell's centre is the mean energy of the middle 80% of its filled states, over all its element's atoms, and its marks are the means around their 10% and 90% points. Its count includes its share of the bonds, so a formally empty shell has one too.", "Energies are from the Fermi level, and states are counted down to −12 eV, or −17 for Sn 5s and Sn 5p. A shell may have gaps between its marks, so its centre is a mean and needn't be a level. Weight in a distant band can pull a mark far out, and the centre too.", "Densities of states are of both spins, and are converged to about 5%, except beside narrow peaks and in dips. Those at the Fermi level are averaged over about 0.1 eV, so beside a steep edge they take in its tail.", "The rest of the states lies in shells that aren't named, such as most elements' outer s, or in no orbital, as between the atoms. Most metals' empty p shells aren't projected on, so their neighbours' counts and shares take in part of that weight.", "These states are calculated without spin–orbit coupling, which would split Au 5d and Sn 5p.", "The remaining notes are on the crystal's structure and ground state.", "r²SCAN puts grey tin, the reference for Sn, about 0.1 eV per atom too far below white tin, the metal (against the real difference in Mehl et al., arXiv:2010.07168). So a metal's formation energy can be about 0.1 eV too high for each Sn atom, as our fit to measured intermetallics also finds, with a wide scatter. That changes its energy above the hull only where elemental Sn is a competing phase."], "values": {"filled_shells": {"Cu 3d": {"electrons_per_atom": 9.7, "centre_eV": -3.25, "lower_mark_eV": -4.4, "upper_mark_eV": -2.5}, "Au 5d": {"electrons_per_atom": 9.6, "centre_eV": -5.43, "lower_mark_eV": -6.6, "upper_mark_eV": -3.9}, "Sn 5s": {"electrons_per_atom": 1.7, "centre_eV": -7.11, "lower_mark_eV": -10.0, "upper_mark_eV": -1.8}, "Sn 5p": {"electrons_per_atom": 2.6, "centre_eV": -3.54, "lower_mark_eV": -7.7, "upper_mark_eV": -0.7}}, "states_at_the_fermi_level_per_eV_per_atom": 0.37, "mean_states_per_eV_per_atom_in_ranges_from_the_fermi_level": {"−1.5 to 0 eV": 0.39, "−0.3 to 0 eV": 0.36, "0 to 0.3 eV": 0.39, "0 to 1.5 eV": 0.38}, "shares_at_the_fermi_level_percent": {"Sn 5p": 63, "Sn 5s": 15, "Au 5d": 8, "Cu 3d": 4, "the rest": 10}, "states_at_the_fermi_level_per_eV_per_atom_of_its_element": {"Cu 3d": 0.11, "Au 5d": 0.1, "Sn 5s": 0.097, "Sn 5p": 0.41}}, "structure": {"cell": {"a": 7.701, "b": 4.479, "c": 9.555, "beta": 105.47}, "sites": [["Cu", "2a", 0, 0, 0], ["Au", "4i", 0.0936, 0, 0.283], ["Sn", "4i", 0.203, 0, 0.6044], ["Sn", "4i", 0.3746, 0, 0.1217]], "relaxed_in": "r²SCAN", "starting_structure": "a calculated one from the Alexandria database"}, "ground_state": {"method": "r²SCAN", "program": "our DFT code", "energy_above_hull_meV_per_atom": 41, "magnetic_order": "none"}, "notes_on_the_results": {"notes": ["Within 1.5 eV of the Fermi level the density of states, per eV and atom and averaged over about 0.1 eV, is highest (0.46) at −1.35 eV. Within 1.5 eV of the Fermi level it is lowest (0.31) at +0.75 eV.", "The remaining notes are on the crystal's structure and ground state.", "The crystal's structure is within 0.1 Å of space group R-3m.", "Another structure of this formula, one from Alexandria in space group C2/m, lies 25 meV per atom below the crystal."]}, "run_times": {"this_property": ["Our DFT code, r²SCAN single point with density of states (7 atoms, 324 k-points, 2,023-point k-mesh for the density of states): 31 s on 16 vCPUs (AMD EPYC)."]}}